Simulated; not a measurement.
{"formula": "PbBr2", "space_group": "Cmce", "property": "relaxed structure and ground state", "method": {"name": "RPBE", "program": "dft", "in_general": "The crystal is relaxed with density functional theory in a plane-wave PAW code, using RPBE, a GGA functional, with spin. DFT starts from a learned potential's guess (PET-MAD or PET-OMat) where that lies near the starting structure, and from the starting structure too where the guess goes far. A few collinear magnetic orders are tried wherever a moment survives, and the relaxation keeps the starting symmetry unless such an order lowers it. All this is at 0 K, for perfectly ordered crystals, without zero-point energy, spin–orbit coupling, a Hubbard U or long-range dispersion forces.", "caveats": ["Spin–orbit coupling, which is left out, may narrow this gap. In our tests on 186 insulators with lead, pooled over methods from PBE and r²SCAN to hybrids and G₀W₀, it took 0.3 eV off the gap in the median, and up to 1.4."]}, "structure": {"cell": {"a": 4.594, "b": 7.95, "c": 15.797}, "sites": [["Pb", "4a", 0, 0, 0], ["Br", "8f", 0, 0.1666, 0.3952]], "relaxed_in": "RPBE", "starting_structure": "a measured one from the Crystallography Open Database", "before_relaxation": {"space_group": "Pnma", "cell": {"a": 8.068, "b": 4.767, "c": 9.466}, "sites": [["Pb", "4c", 0.235, 0.25, 0.087], ["Br", "4c", 0.02, 0.25, 0.83], ["Br", "4c", 0.14, 0.25, 0.43]]}}, "values": {"volume_Å3_per_atom": 48.08, "density_g_per_cm3": 4.23, "formation_energy_eV_per_atom": -0.971, "band_gap_eV": 2.81, "least_direct_gap_eV": 3.14, "magnetic_order": "none"}, "measured": ["The calculation began from the structure of COD 9009196 (Wyckoff, Crystal Structures, volume 1, 1963)."], "notes_on_the_results": {"notes": ["Relaxed PbBr₂: space group Cmce, 6 atoms in the primitive cell, 48.08 Å³ per atom, 4.23 g/cm³", "The crystal began in space group Pnma with 12 atoms in the primitive cell, and ended within 0.03 Å of this higher symmetry.", "Neighbours: Pb has 6 Br at 3.13 Å [PbBr₆ octahedron, angles 85 to 95°]. Br has 3 Pb at 3.13 Å.", "The strongest bonds, judged by their lengths, form layers, and the shortest contact between those is Br–Br at 5.13 Å.", "DFT ends in this structure from a learned potential's guess, which lay near the starting structure.", "Formation energy: −0.971 eV per atom, from fcc Pb (space group Fm-3m) and solid Br₂ (space group Cmce).", "Magnetism: no moments survive from a start with parallel spins.", "Band gap (RPBE): 2.81 eV, indirect, from a point near k = (0.66, 0, 0) to Γ. The least direct gap is 3.14 eV, at Γ. Spin–orbit coupling, which is left out, may narrow this gap. In our tests on 186 insulators with lead, pooled over methods from PBE and r²SCAN to hybrids and G₀W₀, it took 0.3 eV off the gap in the median, and up to 1.4. Here k is in the reciprocal axes of the conventional cell."]}, "run_times": {"this_calculation": ["RPBE single point, 2 runs (spin-polarised): 4 s (6 atoms, 32 k-points) and 16 s (12 atoms, 45 k-points) on 4 vCPUs (AMD EPYC).", "RPBE relaxation, unconverged (12 atoms, 45 k-points, 30 steps): 1.9 min on 4 vCPUs (AMD EPYC).", "RPBE relaxation, 3 runs: from 7 s (12 atoms, 16 k-points, 2 steps) to 8 s (6 atoms, 32 k-points, 7 steps) on 4 vCPUs (AMD EPYC), summing to 22 s.", "RPBE relaxation (12 atoms, 64 k-points, 2 steps): 7 s on 16 vCPUs (AMD EPYC).", "RPBE single point with band energies, 2 runs (6 atoms, 32 k-points): 3 s (bands at 21 k-points) and 5 s (bands at 85 k-points) on 4 vCPUs (AMD EPYC).", "Together these used 13 vCPU-minutes."]}}